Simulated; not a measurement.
{"formula": "MnIn2PaO6", "space_group": "R3", "property": "electric field gradients and quadrupole couplings", "method": {"name": "r²SCAN+U (U = 1.7 eV on Mn)", "program": "dft", "known_error": "In our tests on 74 crystals, none a known magnet or with a U, 83 quadrupole couplings lay typically 10% from the measured ones, but small ones can be far off, and in four salts with nearly degenerate d orbitals Fe's Mössbauer splittings were mostly 1.6 to 3 times too large."}, "notes": ["The gradients are for atoms at rest. Vzz is the tensor's principal value of largest size. A coupling is the size of eQVzz/h, for the isotope's tabulated quadrupole moment Q (Stone, IAEA, INDC(NDS)-0833, 2021). A site's number counts its element's sites in the structure's order.", "Spin–orbit coupling is left out, which can move the gradients at and beside In and Pa. In our tests it moved some heavy elements' by next to nothing, and Bi's in Bi₂Se₃ by over half.", "The gradients are those of the magnetic state, whose order, uneven filling of the orbitals or slight distortion can give a site a gradient or an asymmetry that the structure's symmetry forbids. Where it makes a site's atoms differ, the largest is given. An NQR line leaves out the hyperfine field of that order, which would split it.", "The remaining notes are on the crystal's structure and ground state.", "Few compounds of Pa have been made, so a missing competing phase is likelier than usual.", "A partly filled 5f shell has several states in r²SCAN, and a calculation can end in one that is up to 0.1 eV per atom above the lowest, with another gap and another ranking of the magnetic orders.", "r²SCAN puts the filled 5f levels of protactinium too high and the empty ones too low, which can close a gap, and then makes its magnetic order unreliable.", "r²SCAN+U can choose the wrong magnetic order, or give one to a crystal that really has none."], "caution": "Some of these results are doubtful; see the notes after them.", "structure": {"cell": {"a": 5.632, "c": 14.742}, "sites": [["Mn", "3a", 0, 0, 0], ["In", "3a", 0, 0, 0.2159], ["In", "3a", 0, 0, 0.7149], ["Pa", "3a", 0, 0, 0.4992], ["O", "9b", -0.0056, 0.7007, 0.6084], ["O", "9b", -0.0169, 0.2846, 0.1086]], "relaxed_in": "r²SCAN+U (U = 1.7 eV on Mn)", "starting_structure": "a calculated one from the Alexandria database"}, "values": {"sites": {"Mn": {"Vzz_1e21_V_per_m2": 1.74, "asymmetry": 0.0, "isotope": "55Mn", "quadrupole_coupling_size_MHz": 13.9, "highest_NQR_line_MHz": 4.16}, "In1": {"Vzz_1e21_V_per_m2": 4.57, "asymmetry": 0.0, "Vzz_axis": "along c", "isotope": "115In", "quadrupole_coupling_size_MHz": 85.4, "highest_NQR_line_MHz": 14.2}, "In2": {"Vzz_1e21_V_per_m2": 3.9, "asymmetry": 0.0, "Vzz_axis": "along c", "isotope": "115In", "quadrupole_coupling_size_MHz": 72.7, "highest_NQR_line_MHz": 12.1}, "Pa": {"Vzz_1e21_V_per_m2": null}, "O1": {"Vzz_1e21_V_per_m2": 4.73, "asymmetry": 0.6, "isotope": "17O", "quadrupole_coupling_size_MHz": 2.93, "highest_NQR_line_MHz": 0.827}, "O2": {"Vzz_1e21_V_per_m2": 5.5, "asymmetry": 0.32, "isotope": "17O", "quadrupole_coupling_size_MHz": 3.4, "highest_NQR_line_MHz": 1.0}}}, "ground_state": {"method": "r²SCAN+U", "program": "dft", "energy_above_hull_meV_per_atom": 192, "magnetic_order": "ferromagnetic", "kind_of_order_is_decided_in_this_method": false}, "notes_on_the_results": {"notes": ["In 10²¹ V/m², Vzz comes out as +29.0 (asymmetry 0.00) at Pa. That isn't given as a value, since the f shell may be partly filled, and this calculation can't be relied on for which of its orbitals are filled.", "By Löwdin's projections, In1's p orbital along the axis of Vzz holds 0.41 electrons, and the two across it 0.40 each on average; In2's p orbital along the axis of Vzz holds 0.39 electrons, and the two across it 0.41 each on average. These counts move charge from anions to cations, so they compare only between sites with like neighbours, and to about 0.03 electron. In our tests an imbalance of under 0.2 electron followed the gradient poorly.", "At Mn, O1 and O2, a coarser mesh of k-points may change the gradient by up to a quarter, or by 0.04 × 10²¹ V/m² where it is small.", "The remaining notes are on the crystal's structure and ground state.", "The ground state's moments on protactinium are the spins alone, without the orbital moments that spin–orbit coupling brings. The real moments on protactinium, and their order, may be quite different, or they may vanish.", "The magnetic order is undecided, since the lowest states are too close to rank with confidence.", "The electrons with a U may settle in several states, and this is the lowest that a search found in this cell.", "The crystal comes out as a metal with its U, which suits insulators: a U favours moments, and an order of charges or orbitals that would open a gap can be missed."]}, "run_times": {"this_property": ["r²SCAN+U single point with electric field gradients, 2 runs (10 atoms, spin-polarised): 3.0 min (12×12×12 k-mesh) and 3.7 min (15×15×15 k-mesh) on 16 vCPUs (Intel Xeon).", "r²SCAN+U single point (10 atoms, 784 k-points, spin-polarised): 71 s on 16 vCPUs (Intel Xeon).", "Together these used 2.1 vCPU-hours."]}}